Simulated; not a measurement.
{"formula": "LaScGe", "space_group": "I4/mmm", "property": "vacancy", "of": {"defect": "Ge vacancy", "charge": 0}, "method": {"name": "r²SCAN supercell, relaxed in a fixed cell", "program": "dft", "known_error": "In 25 pure metals the vacancy's energy was 0.3 eV from the measured one on average and up to 1.1 eV off; no alloy or metallic compound was checked, and of magnetic compounds only two oxides, whose O vacancies were 0.3 and 0.9 eV too high."}, "notes": ["It is in a ferromagnetic supercell of 54 atoms that repeats every 12.4 Å.", "In the compound the chemical potential of Ge is at most its element's, and wherever it is lower, the vacancy costs less by as much.", "The remaining notes are on the crystal's structure and ground state.", "r²SCAN can give a metal moments that are too large, or that the real one lacks, and can choose the wrong order."], "values": {"formation_energy_with_its_atom_put_in_its_element_eV": 3.46, "the_same_with_no_atom_moved_eV": 3.57, "element_as": "Ge (space group Fd-3m)", "change_of_net_moment_muB": 1.3}, "structure": {"cell": {"a": 4.371, "c": 16.376}, "sites": [["La", "4e", 0, 0, 0.1771], ["Sc", "4c", 0, 0.5, 0], ["Ge", "4e", 0, 0, 0.382]], "relaxed_in": "r²SCAN", "starting_structure": "a calculated one from the Materials Project"}, "ground_state": {"method": "r²SCAN", "program": "dft", "energy_above_hull_meV_per_atom": 0, "magnetic_order": "ferromagnetic"}, "notes_on_the_results": {"notes": ["Relaxing moves the nearest atoms: 4 Sc by 0.09 Å outwards; 5 La by 0.04 Å outwards.", "A learned potential (PET-OMat) gave DFT its first guess, and found no other low minimum by pushing the atoms around this vacancy."]}, "run_times": {"this_property": ["The learned potential PET-OMat, relaxations of a supercell with a vacancy (53 atoms, 1 defect position): 47 s on 16 vCPUs (AMD EPYC).", "r²SCAN relaxation in a fixed cell, 2 runs (16 k-points, spin-polarised, 4 steps): 87 s (53 atoms) and 93 s (54 atoms) on 16 vCPUs (AMD EPYC).", "r²SCAN single point, 3 runs (spin-polarised): from 13 s (6 atoms, 1,125 k-points) to 4.9 min (53 atoms, 5×5×5 k-mesh) on 16 vCPUs (AMD EPYC), summing to 6.1 min.", "r²SCAN single point (6 atoms, 144 k-points, spin-polarised): 11 s on 4 vCPUs (AMD EPYC).", "Together these used 2.7 vCPU-hours.", "Its runs, timed or not, include those on the perfect crystal, but not any shared ones behind its element's energy."]}}